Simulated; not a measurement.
{"formula": "ScCuZn11", "space_group": "C2/m", "property": "relaxed structure and formation energy", "method": {"name": "r²SCAN", "program": "dft", "known_error": "On alloys and other crystals with few anions or none in our tests, it missed measured formation enthalpies by 0.05 eV per atom and volumes by 1.5% on average. Its competing phases and elements may have used any of our builds. Put on one zero, their energies agreed within 0.13 meV per atom in nine of ten, but about one magnetic run in fifty ended in another state."}, "notes": ["A learned potential took the relaxation's first steps, and DFT finished it. No distortion of lower symmetry was looked for, except any that an order of spins or orbitals brings, so the crystal may be unstable against one.", "The hull is built from a list of measured and predicted phases of these elements, in the same method. Most of those were relaxed by a learned potential and then loosely by DFT, which in a few left the potential's cell as it was.", "In our tests the cohesive energies of 22 transition metals missed by 0.4 eV per atom on average, and a compound carries its elements' errors in proportion.", "The states at the Fermi level are averaged over about 0.1 eV.", "A label such as Zn1 counts that element's sites, in the structure's order.", "The formation energy is relative to hcp Sc (ferromagnetic in r²SCAN, unlike the real metal; the moments lower that metal by about 40 meV per Sc atom), fcc Cu and hcp Zn.", "Our list of phases has no other structure of this formula, so none was compared."], "values": {"formation_energy_eV_per_atom": -0.183, "energy_above_hull_meV_per_atom": 0, "cohesive_energy_eV_per_atom": 2.04, "band_gap_eV": 0.0, "states_at_fermi_level_per_eV_per_atom": 0.24, "unenhanced_sommerfeld_coefficient_mJ_per_K2_per_mol_of_atoms": 0.57, "density_g_per_cm3": 7.33, "volume_Å3_per_atom": 14.43, "magnetic_order": "none", "dimensions_of_bonding": 3, "is_polar": false, "nearest_neighbours_Å": {"Cu–Zn": 2.5, "Zn–Zn": 2.5, "Sc–Zn": 3.03}, "neighbours": {"Sc": "18 Zn at 3.03 to 3.31 Å and 2 Cu at 3.31 Å", "Cu": "10 Zn (6 at 2.50 and 4 at 2.60 Å) and 2 Sc at 3.31 Å [icosahedron]", "Zn1": "2 Cu at 2.50 Å, 8 Zn (4 at 2.52 and 4 at 2.64 Å) and 2 Sc at 3.31 Å [icosahedron]", "Zn2": "10 Zn at 2.50 to 2.69 Å and 2 Sc at 3.31 Å [icosahedron]", "Zn3": "1 Cu at 2.50 Å, 9 Zn at 2.52 to 2.84 Å and 2 Sc at 3.09 and 3.13 Å [distorted icosahedron]", "Zn4": "12 Zn at 2.60 to 3.14 Å, 1 Cu at 2.60 Å and 1 Sc at 3.03 Å"}, "lowest_mixture_of_other_formulas": [{"formula": "Sc2Zn17", "space_group": "R-3m", "share_of_atoms": 0.639, "formation_energy_eV_per_atom": -0.212, "structure_is_by_analogy": true}, {"formula": "Cu17Zn35", "space_group": "P1", "share_of_atoms": 0.235, "formation_energy_eV_per_atom": -0.115, "structure_is_from": "the Materials Project"}, {"formula": "ScZn12", "space_group": "I4/mmm", "share_of_atoms": 0.126, "formation_energy_eV_per_atom": -0.163, "structure_is_from": "the Materials Project"}], "energy_above_that_mixture_meV_per_atom": 0}, "structure": {"cell": {"a": 4.998, "b": 12.258, "c": 6.616, "beta": 112.23}, "sites": [["Sc", "2a", 0, 0, 0], ["Cu", "2d", 0, 0.5, 0.5], ["Zn", "2c", 0, 0, 0.5], ["Zn", "4e", 0.25, 0.25, 0], ["Zn", "8j", 0.1036, 0.3942, 0.2154], ["Zn", "8j", 0.1848, 0.1733, 0.3536]], "relaxed_in": "r²SCAN", "before_relaxation": {"source": "a calculated one from the Alexandria database", "space_group": "C2/m", "cell": {"a": 5.146, "b": 12.392, "c": 6.696, "beta": 112.52}, "sites": [["Sc", "2a", 0, 0, 0], ["Cu", "2d", 0, 0.5, 0.5], ["Zn", "2c", 0, 0, 0.5], ["Zn", "4e", 0.25, 0.25, 0], ["Zn", "8j", 0.1022, 0.3941, 0.2151], ["Zn", "8j", 0.184, 0.1731, 0.3529]]}}, "notes_on_the_results": {"notes": ["The relaxed crystal is itself among the listed phases, one from Alexandria.", "No lower state came from starting with parallel or opposed spins."]}, "run_times": {"relaxation_and_ground_state": ["The learned potential PET-MAD, first guess at the structure, which DFT may not use (13 atoms): 18 s on 4 vCPUs (AMD EPYC).", "r²SCAN single point, 2 runs (13 atoms): 16 s (192 k-points, light settings) and 21 s (48 k-points, spin-polarised) on 4 vCPUs (AMD EPYC).", "r²SCAN single point, 8 runs: from 10 s (13 atoms, 192 k-points, spin-polarised, light settings) to 40 s (26 atoms, 96 k-points, spin-polarised, light settings) on 16 vCPUs (AMD EPYC), summing to 2.9 min.", "r²SCAN relaxation, 2 runs (13 atoms): 22 s (480 k-points, 4 steps) and 24 s (240 k-points, 5 steps) on 16 vCPUs (AMD EPYC).", "r²SCAN single point with band energies (13 atoms, 240 k-points, bands at 368 k-points): 21 s on 16 vCPUs (AMD EPYC).", "Together these used 67 vCPU-minutes."]}}